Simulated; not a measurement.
{"formula": "Sc4AgZn2Ga", "space_group": "R-3m", "property": "plasma frequency and Fermi velocity", "method": {"name": "r²SCAN", "program": "The DFT code and BoltzTraP2 26.3.1", "known_error": "In our tests on 28 metals, its plasma frequencies missed the measured ones by 13% in the median and were mostly too high, most of all in the magnets Fe and FeSn, at 1.7 and 2.6 times the measured."}, "notes": ["BoltzTraP2 interpolated the bands from 1030 irreducible k-points. The sums over the Fermi surface are at 300 K, without spin–orbit coupling. The plasma frequency is Drude's, unscreened. All electrons are taken to have one mean free path λ, which isn't calculated. Correlations that make electrons heavier are left out."], "values": {"plasma_frequency_eV": 3.71, "rms_fermi_velocity_1e5_m_per_s": 3.85, "resistivity_times_mean_free_path_1e-16_ohm_m2": 14.6, "lowest_plasma_frequency_eV": 3.6, "highest_plasma_frequency_eV": 3.77, "resistivity_times_mean_free_path_along_best_axis_1e-16_ohm_m2": 14.1, "resistivity_times_mean_free_path_along_worst_axis_1e-16_ohm_m2": 15.6}, "structure": {"cell": {"a": 4.746, "c": 23.266}, "sites": [["Sc", "6c", 0, 0, 0.1267], ["Sc", "6c", 0, 0, 0.3766], ["Ag", "3a", 0, 0, 0], ["Zn", "6c", 0, 0, 0.2522], ["Ga", "3b", 0, 0, 0.5]], "relaxed_in": "r²SCAN", "starting_structure": "a calculated one from the Alexandria database"}, "ground_state": {"method": "r²SCAN", "program": "dft", "energy_above_hull_meV_per_atom": 17, "magnetic_order": "none"}, "notes_on_the_results": {"notes": ["The plasma frequency is 3.77 eV in the ab plane and 3.60 along c, with a root mean square of 3.71. On their own k-mesh, these sums have 0.67 states per eV and atom at the Fermi level.", "The resistivity times λ is 14.1 × 10⁻¹⁶ Ω m² in the ab plane and 15.6 along c, with a harmonic mean of 14.6."]}, "run_times": {"this_property": ["r²SCAN single point with band energies, 2 runs (8 atoms, 338 k-points): 12 s (bands at 58 k-points) and 21 s (bands at 144 k-points) on 4 vCPUs (AMD EPYC).", "r²SCAN single point with band energies, 5 runs (8 atoms, 338 k-points): from 11 s (bands at 320 k-points) to 21 s (bands at 1,030 k-points) on 16 vCPUs (AMD EPYC), summing to 71 s.", "BoltzTraP2, band interpolation and Boltzmann transport, 4 runs (8 atoms, 7 bands): from 5 s (58 irreducible k-points) to 10 s (1,030 irreducible k-points) on 4 vCPUs (AMD EPYC), summing to 26 s.", "Together these used 23 vCPU-minutes."]}}